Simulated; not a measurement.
{"formula": "Au2NbVS4", "space_group": "P-6m2", "property": "relaxed structure and formation energy", "method": {"name": "r²SCAN", "program": "dft", "known_error": "On magnetic metals in our tests, it missed measured formation enthalpies by 0.08 eV per atom and volumes by 2% on average. Its competing phases and elements may have used any of our builds. Put on one zero, their energies agreed within 0.13 meV per atom in nine of ten, but about one magnetic run in fifty ended in another state."}, "notes": ["A learned potential took the relaxation's first steps, and DFT finished it. No distortion of lower symmetry was looked for, except any that an order of spins or orbitals brings, so the crystal may be unstable against one.", "The hull is built from a list of measured and predicted phases of these elements, in the same method. Most of those were relaxed by a learned potential and then loosely by DFT, which in a few left the potential's cell as it was.", "In our tests the cohesive energies of 22 transition metals missed by 0.4 eV per atom on average, and a compound carries its elements' errors in proportion.", "A label such as S1 counts that element's sites, in the structure's order.", "The formation energy is relative to fcc Au, bcc Nb, bcc V and orthorhombic S₈.", "Our list of phases has no other structure of this formula, so none was compared.", "r²SCAN can give a metal moments that are too large, or that the real one lacks, and can choose the wrong order."], "caution": "Some of these results are doubtful; see the notes after them.", "values": {"formation_energy_eV_per_atom": -0.892, "energy_above_hull_meV_per_atom": 3, "cohesive_energy_eV_per_atom": 4.61, "band_gap_eV": 0.0, "states_at_fermi_level_per_eV_per_atom": 0.03, "unenhanced_sommerfeld_coefficient_mJ_per_K2_per_mol_of_atoms": 0.08, "density_g_per_cm3": 7.63, "volume_Å3_per_atom": 18.12, "magnetic_order": "antiferromagnetic", "kind_of_order_is_decided_in_this_method": true, "net_moment_μB_per_formula_unit": 0.0, "dimensions_of_bonding": 3, "is_polar": false, "nearest_neighbours_Å": {"Au–S": 2.32, "V–S": 2.38, "Nb–S": 2.46}, "neighbours": {"Au": "2 S at 2.32 Å (180° apart)", "Nb": "6 S at 2.46 Å and 6 Nb at 3.32 Å [NbS₆ trigonal prism]", "V": "6 S at 2.38 Å and 6 V at 3.32 Å [VS₆ trigonal prism]", "S1": "1 Au at 2.32 Å and 3 Nb at 2.46 Å", "S2": "1 Au at 2.32 Å and 3 V at 2.38 Å"}, "shortest_distances_of_other_pairs_Å": {"Au–Au": 3.32}, "lowest_mixture_of_other_formulas": [{"formula": "AuNbS2", "space_group": "P6_3/mmc", "share_of_atoms": 0.5, "formation_energy_eV_per_atom": -0.955, "structure_is_by_analogy": true}, {"formula": "AuVS2", "space_group": "P6_3/mmc", "share_of_atoms": 0.5, "formation_energy_eV_per_atom": -0.835}], "energy_above_that_mixture_meV_per_atom": 3}, "structure": {"cell": {"a": 3.319, "c": 15.202}, "sites": [["Au", "2g", 0, 0, 0.2549], ["Nb", "1c", "1/3", "2/3", 0], ["V", "1f", "2/3", "1/3", 0.5], ["S", "2g", 0, 0, 0.102], ["S", "2g", 0, 0, 0.4072]], "relaxed_in": "r²SCAN", "before_relaxation": {"source": "a calculated one from the Open Quantum Materials Database", "space_group": "P-6m2", "cell": {"a": 3.285, "c": 15.396}, "sites": [["Au", "2g", 0, 0, 0.256], ["Nb", "1c", "1/3", "2/3", 0], ["V", "1f", "2/3", "1/3", 0.5], ["S", "2g", 0, 0, 0.1027], ["S", "2g", 0, 0, 0.4085]]}}, "notes_on_the_results": {"notes": ["The states at the Fermi level are averaged over about 0.1 eV. Its bands overlap so little that this average may be what gives it most of them, so they and the Sommerfeld coefficient are only rough.", "Through its 6 S, Nb shares edges with 6 Nb. Through its 6 S, V shares edges with 6 V. That count leaves out Au.", "In its magnetic order, a distortion strains the crystal by up to 0.3% and shifts atoms by up to 0.03 Å, which is averaged out in the structure that is given.", "Any gap is under 0.05 eV, as the valence and conduction bands touch or nearly do.", "Its bands and formation energy have no values with spin–orbit coupling, since the further runs for that didn't find the crystal's magnetic state again. In r²SCAN their gaps are none with it and 0.06 eV without it, on their own k-mesh.", "Its bands, in r²SCAN, touch or overlap only slightly, and that functional can close a real gap.", "The calculation leaves out spin–orbit coupling, which would change its few states at the Fermi level."]}, "run_times": {"relaxation_and_ground_state": ["The learned potential PET-OMat, first guess at the structure, which DFT may not use (8 atoms): 12 s on 4 vCPUs (AMD EPYC).", "r²SCAN single point, 7 runs: from 9 s (8 atoms, 432 k-points, light settings) to 20 s (16 atoms, 216 k-points, light settings) on 4 vCPUs (AMD EPYC), summing to 94 s.", "r²SCAN single point, 6 runs (spin-polarised): from 14 s (16 atoms, 140 k-points) to 57 s (32 atoms, 144 k-points, light settings) on 16 vCPUs (AMD EPYC), summing to 3.3 min.", "r²SCAN relaxation, 4 runs (8 atoms): from 12 s (363 k-points, 2 steps) to 14 s (162 k-points, 5 steps) on 4 vCPUs (AMD EPYC), summing to 51 s.", "r²SCAN relaxation (16 atoms, 140 k-points, spin-polarised, 6 steps): 38 s on 16 vCPUs (AMD EPYC).", "r²SCAN single point with band energies, 4 runs (16 atoms, 140 k-points, spin-polarised): from 17 s (bands at 16 k-points) to 37 s (bands at 104 k-points) on 16 vCPUs (AMD EPYC), summing to 96 s.", "r²SCAN single point with density of states, 2 runs (16 atoms, 72 k-points, 576-point k-mesh for the density of states, spin-polarised): 1.8 to 1.9 min each on 16 vCPUs (AMD EPYC).", "r²SCAN+SOC single point with density of states (16 atoms, 72 k-points, 576-point k-mesh for the density of states): 6.6 min on 16 vCPUs (AMD EPYC).", "r²SCAN+SOC single point with band energies (16 atoms, 72 k-points, bands at 14 k-points): 34 s on 16 vCPUs (AMD EPYC).", "Together these used 4.5 vCPU-hours."]}}